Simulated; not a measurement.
{"formula": "NaBaP3O6N3H3", "space_group": "C2/m", "property": "relaxed structure and formation energy", "method": {"name": "r²SCAN", "program": "dft", "known_error": "On oxides and halides in our tests, it missed measured formation enthalpies by 0.07 eV per atom and volumes by 1% on average. Its competing phases and elements may have used any of our builds. Put on one zero, their energies agreed within 0.13 meV per atom in nine of ten, but about one magnetic run in fifty ended in another state."}, "notes": ["The hull is built from a list of measured and predicted phases of these elements, in the same method. Most of those were relaxed by a learned potential and then loosely by DFT, which in a few left the potential's cell as it was.", "A label such as P1 counts that element's sites, in the structure's order.", "Our list of phases has no other structure of this formula, so none was compared.", "The gap in r²SCAN is typically 20 to 30% too narrow, by our tests."], "structure": {"cell": {"a": 10.831, "b": 10.33, "c": 7.923, "beta": 115.48}, "sites": [["Na", "4g", 0, 0.1787, 0], ["Ba", "4i", 0.4311, 0, 0.1933], ["P", "4i", 0.1994, 0, 0.4152], ["P", "8j", 0.2061, 0.1427, 0.7409], ["O", "4i", 0.1084, 0, 0.208], ["O", "4i", 0.3512, 0, 0.4741], ["O", "8j", 0.1176, 0.2436, 0.7701], ["O", "8j", 0.1403, 0.3492, 0.1584], ["N", "4i", 0.166, 0, 0.8108], ["N", "8j", 0.1595, 0.1284, 0.5111], ["H", "4i", 0.0669, 0, 0.7951], ["H", "8j", 0.0787, 0.1831, 0.4251]], "relaxed_in": "r²SCAN", "before_relaxation": {"source": "a measured one from the Crystallography Open Database", "space_group": "C2/m", "cell": {"a": 10.845, "b": 10.25, "c": 7.962, "beta": 115.18}, "sites": [["Na", "4g", 0, 0.1758, 0], ["Ba", "4i", 0.4298, 0, 0.1939], ["P", "4i", 0.2023, 0, 0.4182], ["P", "8j", 0.2088, 0.1429, 0.7436], ["O", "4i", 0.1151, 0, 0.2141], ["O", "4i", 0.3533, 0, 0.4767], ["O", "8j", 0.1241, 0.2456, 0.7739], ["O", "8j", 0.1382, 0.3501, 0.1584], ["N", "4i", 0.166, 0, 0.809], ["N", "8j", 0.1611, 0.1281, 0.5136], ["H", "4i", 0.08, 0, 0.8007], ["H", "8j", 0.1072, 0.1869, 0.4426]]}}, "values": {"formation_energy_eV_per_atom": -1.8, "energy_above_hull_meV_per_atom": 0, "cohesive_energy_eV_per_atom": 4.84, "band_gap_eV": 5.56, "gap_is_direct": false, "least_direct_gap_eV": 5.9, "density_g_per_cm3": 3.27, "volume_Å3_per_atom": 11.77, "magnetic_order": "none", "dimensions_of_bonding": 3, "is_polar": false, "nearest_neighbours_Å": {"N–H": 1.02, "P–O": 1.5, "Na–O": 2.31, "Ba–O": 2.68}, "neighbours": {"Na": "6 O (2 at 2.31, 2 at 2.42 and 2 at 2.72 Å)", "Ba": "9 O (8 at 2.68 to 2.99 and 1 at 3.55 Å) and 1 N at 3.15 Å", "P1 and P2": "2 O at 1.50 to 1.51 Å (117 to 121° apart) and 2 N at 1.67 to 1.70 Å", "O1": "1 P at 1.51 Å, 2 Na at 2.42 Å and 1 Ba at 3.55 Å", "O2": "1 P at 1.50 Å and 2 Ba at 2.68 and 2.71 Å", "O3": "1 P at 1.50 Å, 1 Na at 2.72 Å and 1 Ba at 2.74 Å", "O4": "1 P at 1.51 Å, 1 Na at 2.31 Å and 2 Ba at 2.86 and 2.99 Å", "N1": "1 H at 1.03 Å, 2 P at 1.70 Å (P–N–P 121°) and 1 Ba at 3.15 Å", "N2": "1 H at 1.02 Å and 2 P at 1.67 and 1.68 Å (P–N–P 123°)", "H1": "1 N at 1.03 Å, facing 1 O at 1.89 Å (N–H···O 174°)", "H2": "1 N at 1.02 Å, facing 1 O at 2.12 Å (N–H···O 163°)"}, "shortest_distances_of_other_pairs_Å": {"Ba–P": 3.63, "Na–Na": 3.69, "Na–Ba": 3.86, "Ba–Ba": 3.94}, "lowest_mixture_of_other_formulas": [{"formula": "NaPO3NH3", "space_group": "P6_3", "share_of_atoms": 0.412, "formation_energy_eV_per_atom": -1.535, "structure_is_from": "the Materials Project"}, {"formula": "Ba2P2O7", "space_group": "Pnma", "share_of_atoms": 0.216, "formation_energy_eV_per_atom": -3.018, "structure_is_from": "the Materials Project"}, {"formula": "PN2H", "space_group": "P2_12_12_1", "share_of_atoms": 0.157, "formation_energy_eV_per_atom": -0.476, "structure_is_from": "the Materials Project"}, {"formula": "Ba3P6O6N8", "space_group": "P-3", "share_of_atoms": 0.15, "formation_energy_eV_per_atom": -1.798, "structure_is_from": "the Materials Project"}, {"formula": "NaPO3", "space_group": "P-1", "share_of_atoms": 0.065, "formation_energy_eV_per_atom": -2.407, "structure_is_from": "the Materials Project"}], "energy_above_that_mixture_meV_per_atom": -15}, "measured": ["Measured at an unlisted temperature: a = 10.845 Å, b = 10.250 Å, c = 7.962 Å and β = 115.18° (Correll et al., Solid State Sciences 7, 1261, 2005; COD 1536139). The relaxed volume is 0.1% smaller. In the measured cell, the relaxed fractional coordinates put every atom but H within 0.07 Å of its measured place, and every H within 0.29 Å. A measured place of H is often rough, above all where it was found with X-rays, which hardly see H and put it too near the atom that it is bonded to.", "Measured: volume 11.78 Å³/atom (diffraction)."], "notes_on_the_results": {"notes": ["DFT reaches this structure both by itself and after a learned potential has taken the relaxation's first steps. No distortion of lower symmetry was looked for, except any that an order of spins or orbitals brings, so the crystal may be unstable against one.", "Through its 6 O, Na shares faces with 2 Ba, an edge with 1 Na, and corners with 2 Ba and 6 P. Through its 9 O and 1 N, Ba shares faces with 2 Na and 1 Ba, edges with 1 Ba and 3 P, and corners with 2 Na and 5 P. Through its 2 O and 2 N, P1 shares an edge with 1 Ba, and corners with 2 Na, 1 Ba and 2 P (P–N–P 123°). Through its 2 O and 2 N, P2 shares an edge with 1 Ba, and corners with 2 Na, 2 Ba and 2 P (P–N–P 121 to 123°).", "The formation energy is relative to bcc Na, bcc Ba, black P (measured enthalpies usually start from red P or else from white P, which lies higher), O₂ molecules, N₂ molecules and H₂ molecules.", "The relaxed crystal is itself among the listed phases, one from the Materials Project, and the Materials Project or the COD lists a sample in its space group.", "No moments survive from a start with parallel spins.", "The band gap is indirect, from the zone-boundary point k = (0, 1, 0) to Γ. The least direct gap lies at Γ. Here k is in the reciprocal axes of the conventional cell."]}, "run_times": {"relaxation_and_ground_state": ["The learned potential PET-MAD, first guess at the structure, which DFT may not use (34 atoms): 16 s on 4 vCPUs (AMD EPYC).", "r²SCAN single point, 3 runs (34 atoms): from 10 s (3×3×3 k-mesh, spin-polarised) to 11 s (100 k-points) on 16 vCPUs (AMD EPYC), summing to 32 s.", "r²SCAN relaxation, 2 runs (34 atoms): 12 s (3×3×3 k-mesh, 6 steps) and 14 s (18 k-points, 7 steps) on 16 vCPUs (AMD EPYC).", "r²SCAN single point with band energies, 2 runs (34 atoms, 3×3×3 k-mesh): 9 s (bands at 36 k-points) and 25 s (bands at 81 k-points) on 16 vCPUs (AMD EPYC).", "Together these used 26 vCPU-minutes."]}}